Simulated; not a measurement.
{"formula": "CsBiP2S6", "space_group": "P2_1", "property": "refractive index and optical absorption", "method": {"name": "r²SCAN+rVV10 by independent particles, moved to HSE06's gap, without excitons, local fields, phonons or spin–orbit coupling", "program": "dft", "known_error": "In our tests on 54 crystals with direct gaps over 1.2 eV, it missed the refractive index measured below the gap by 3% on average, while Abbe numbers were about a quarter too high, and absorption near the edge was often only half the measured."}, "notes": ["If p, d or f levels of Bi form a band edge, spin–orbit coupling mixes them, which can brighten a weak or forbidden transition, though not one that parity forbids.", "The onsets share the error of HSE06's gap. In our tests on 56 compounds of Tl, Pb or Bi, HSE06 without spin–orbit coupling missed the measured gap by 0.5 eV on average, and was usually too wide.", "Coordinates of k are in the reciprocal axes of the conventional cell.", "The remaining notes are on the crystal's structure and ground state.", "Without spin–orbit coupling, the gap in r²SCAN+rVV10 of a compound of Pb, Bi or Po can be far wider than the real one, as it is in PbTe and Bi₂Te₃.", "With spin–orbit coupling a gap in r²SCAN+rVV10 is usually too narrow, so it needn't be nearer the real one than the gap without."], "caution": "Some of these results are doubtful; see the notes after them.", "structure": {"cell": {"a": 6.805, "b": 7.374, "c": 10.517, "beta": 94.54}, "sites": [["Cs", "2a", 0.2311, 0, 0.0069], ["Bi", "2a", 0.2801, 0.7768, 0.4846], ["P", "2a", 0.1791, 0.3084, 0.336], ["P", "2a", 0.2709, 0.544, 0.219], ["S", "2a", 0.0622, 0.7315, 0.2519], ["S", "2a", 0.0814, 0.7165, 0.7379], ["S", "2a", 0.1569, 0.4239, 0.5133], ["S", "2a", 0.2816, 0.4758, 0.0384], ["S", "2a", 0.404, 0.1234, 0.3377], ["S", "2a", 0.472, 0.1275, 0.6823]], "relaxed_in": "r²SCAN+rVV10", "starting_structure": "a guess, made by putting other elements into another crystal's structure, and relaxing or resizing it with learned potentials"}, "values": {"refractive_index_at_long_wavelengths": 2.45, "electronic_permittivity": 5.98, "refractive_index_at_589_nm": 2.61, "refractive_index_at_589_nm_by_polarisation": {"at 18° from a": 2.59, "along b": 2.6, "at 23° from c": 2.65}, "birefringence_at_long_wavelengths": 0.059, "birefringence_at_589_nm": 0.054, "abbe_number": 11, "onset_of_direct_absorption_at_1_per_μm_eV": 3.32, "onset_above_band_gap_eV": 0.07, "onset_of_direct_absorption_at_10_per_μm_eV": 3.47, "direct_absorption_at_589_nm_per_μm": 0, "efficiency_of_an_ideal_solar_cell_0.5_μm_thick_by_direct_absorption_percent": 2.2}, "ground_state": {"method": "r²SCAN+rVV10", "program": "dft", "energy_above_hull_meV_per_atom": 0, "magnetic_order": "none"}, "notes_on_the_results": {"notes": ["Every transition is moved up by 0.59 eV, which makes the least direct gap 3.27 eV, as in HSE06. The band gap in HSE06 is 3.24 eV, and without phonons nothing is absorbed between the two.", "The transition across r²SCAN+rVV10's least direct gap, at the zone-boundary point k = (0.5, 0, 0), is forbidden or nearly so: its Kane energy 2|p|²/m is under 0.01 eV. The first transition at that point whose mean Kane energy is 1 eV or more lies 1.09 eV higher.", "The polarisations' onsets lie close together: their spread, from where one reaches 1 per μm to where all do, is 0.05 eV.", "Up to 10 eV, the mean ε₂, smoothed by 0.1 eV, has peaks of 9.7 at 4.8 eV and 5.9 at 8.2 eV.", "Spin–orbit coupling, which is left out, narrows the least direct gap by 0.76 eV, and may move the onsets by as much. The Abbe number would be lower, with the edge so near to blue light. A solar cell's efficiency could be far from this one."]}, "run_times": {"this_property": ["HSE06 single point with band energies (20 atoms, 24 k-points, bands at 5 k-points): 34 s on 32 vCPUs (Intel Xeon).", "r²SCAN+rVV10 single point with independent-particle optics (20 atoms, 36 k-points, 18-point k-mesh for the optics, 165 bands, k·p interpolation between the k-points): 25 s on 16 vCPUs (Intel Xeon).", "r²SCAN+rVV10 single point with independent-particle optics (20 atoms, 36 k-points, 1 k-point for the optics, 42 empty bands): 34 s on 16 vCPUs (Intel Xeon).", "Together these used 34 vCPU-minutes."]}}